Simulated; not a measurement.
{"formula": "ZnSbF5", "space_group": "Cc", "property": "elastic stiffness", "method": {"name": "r²SCAN, from the stresses under strains of about 1% with the atoms relaxed, at 0 K", "program": "dft", "known_error": "In our tests of r²SCAN on semiconductors and insulators without moments, the bulk modulus was typically 6% from the measured one (167 crystals), and the shear modulus 4%, mostly too high (57)."}, "notes": ["The constants are the independent ones, in Voigt's notation, with x along a and y in the plane of a and b.", "The first three moduli are a polycrystal's, as Hill's means of Reuss's and Voigt's bounds, and they give the sound speeds and the Debye temperature. The hydrostatic bulk modulus is a single crystal's, in the limit of zero pressure. The minimum conductivity is Cahill's estimate of what vibrations alone would carry in the same solid fully disordered, at high temperature, and isn't the crystal's.", "An elastically stable crystal can still have unstable vibrations.", "The values leave out spin–orbit coupling.", "The remaining notes are on the crystal's structure and ground state.", "The gap of a halide in r²SCAN is typically 25 to 35% too narrow, by our tests."], "caution": "Some of these results are doubtful; see the notes after them.", "values": {"bulk_modulus_GPa": 17.7, "shear_modulus_GPa": 13.8, "young_modulus_GPa": 32.8, "poisson_ratio": 0.19, "elastically_stable": true, "elastic_constants_GPa": {"C11": 39.9, "C12": 1.5, "C13": 12.8, "C22": 40.6, "C23": 12.6, "C33": 35.8, "C44": 16.0, "C55": 35.0, "C66": 8.8, "C15": -23.6, "C25": 16.0, "C35": -10.3, "C46": 3.3}, "density_g_per_cm3": 4.5, "hydrostatic_bulk_modulus_GPa": 16.4, "bulk_modulus_bounds_GPa": [16.4, 18.9], "shear_modulus_bounds_GPa": [9.6, 17.9], "universal_anisotropy_index": 4.5, "bulk_over_shear_modulus": 1.28, "young_moduli_along_x_y_z_GPa": [19.4, 20.5, 23.8], "linear_compressibilities_along_x_y_z_per_TPa": [33.0, 6.97, 20.9], "longitudinal_sound_speed_km_per_s": 2.83, "transverse_sound_speed_km_per_s": 1.75, "mean_sound_speed_km_per_s": 1.93, "debye_temperature_K": 233, "minimum_lattice_thermal_conductivity_W_per_m_K": 0.58}, "structure": {"cell": {"a": 8.797, "b": 5.647, "c": 9.229, "beta": 114.61}, "sites": [["Zn", "4a", 0, 0.238, 0], ["Sb", "4a", 0.2246, 0.2395, 0.7405], ["F", "4a", 0.1389, 0.4099, 0.1988], ["F", "4a", 0.2017, 0.2023, 0.9589], ["F", "4a", 0.3355, 0.3173, 0.5858], ["F", "4a", 0.4047, 0.0273, 0.3334], ["F", "4a", 0.4235, 0.42, 0.8849]], "relaxed_in": "r²SCAN", "starting_structure": "a calculated one from the Alexandria database"}, "ground_state": {"method": "r²SCAN", "program": "dft", "energy_above_hull_meV_per_atom": 74, "magnetic_order": "none"}, "notes_on_the_results": {"notes": ["The crystal is so anisotropic that its polycrystal's shear modulus, and what follows from that, is only a rough guide.", "The remaining notes are on the crystal's structure and ground state.", "Another structure of this formula, one from the Materials Project in space group P2_1/c, lies 39 meV per atom below the crystal."]}, "run_times": {"this_property": ["r²SCAN relaxation in a fixed cell for the elastic constants, 9 runs (14 atoms, 96 k-points): from 11 s (3 steps) to 81 s (7 steps) on 16 vCPUs (Intel Xeon), summing to 4.8 min."]}}